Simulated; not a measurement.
{"series": "Wet etching of Si(CH₃)(OH)₂–OSiH₃, with 6 further water molecules", "what_changes": "the etchant", "about": "These values are gathered from the members' own records, and the series may have further members that aren't given here. A pair of members is compared in the methods that have both. The methods disagree on it if two put it in opposite orders, each by more than any stated margin, and it's otherwise too close to tell if one is within that margin. Signs are counted likewise. A percentage is null where the mean size is within the margin. Agreement between methods doesn't show that they're right.", "quantities": [{"quantity": "the free-energy barrier at 25 °C, in kJ/mol, as the largest rise from the separate reactants, their complex or an intermediate", "methods_and_checks": ["Each cluster is a free molecule, whose name gives the bond that breaks after a dash, or as atoms 1 and 2 of its SMILES, and one step's rate isn't a film's etch rate. The functionals' values are def2-TZVPD single points by PySCF 2.15.1, in SMD water unless another continuum is named, on B3LYP-D4's structures, which a learned potential proposed, and with B3LYP-D4's vibrations. Any CCSD(T) is Psi4 1.11's DLPNO, with MP2's correction to the basis limit and ωB97M-V's solvation. The separate reactants are the cluster alone, and the etchant with its waters, each at 1 mol/L but for water, which is pure. Every method's barrier is along the path whose top is the lowest found by ωB97M-V, though it may start from a minimum beside that path, and every method's highest free energy is on that same path, which needn't be the lowest by the other methods. These calculations missed their check against measurements. ωB97M-V's barriers are 13 kJ/mol (17%) off on average for molecules in water, and order 49 of 53 clearly different pairs rightly, but its differences are about as far off as the measured ones are large. Against films' etch rates it's 27 kJ/mol (30%) off for Si, Ge and their compounds, and 44 (54%) too low for metals' oxides. It orders only 24 of 35 clear pairs of films rightly, and wrongly makes nitride faster than silica in dilute HF, and Ge slower than Si in H₂O₂.", {"for": ["OH⁻", "H₃O⁺ (hydrolysis)"], "about": "Water's own path also runs in such a bath, so a barrier above water's doesn't mean that this etchant slows the step."}, {"for": ["H₃O⁺ (hydrolysis)"], "about": "H₃O⁺ has to stay beside the bond, and one of its own few waters attacks, so its barrier is probably higher than in a bath. "}], "members": [{"member": "water", "note": "Associative.", "ωB97M-V": 103.7, "PBE0-D3(BJ)": 91.9, "r²SCAN-D4": 85.6, "LC-ωPBE-D3(BJ)": 101.8, "ωB97M-V in C-PCM": 105.0}, {"member": "OH⁻", "note": "Associative.", "ωB97M-V": 61.1, "PBE0-D3(BJ)": 67.2, "r²SCAN-D4": 62.9, "LC-ωPBE-D3(BJ)": 65.2, "ωB97M-V in C-PCM": 57.4}, {"member": "H₃O⁺ (hydrolysis)", "note": "Associative.", "PBE0-D3(BJ)": 81.3, "r²SCAN-D4": 78.3, "LC-ωPBE-D3(BJ)": 84.2, "ωB97M-V in C-PCM": 78.2}, {"member": "HF", "note": "Associative.", "ωB97M-V": 62.3, "PBE0-D3(BJ)": 62.3, "r²SCAN-D4": 54.6, "LC-ωPBE-D3(BJ)": 65.2, "ωB97M-V in C-PCM": 68.0}, {"member": "F⁻", "note": "Associative.", "ωB97M-V": 76.3, "PBE0-D3(BJ)": 72.5, "r²SCAN-D4": 66.1, "LC-ωPBE-D3(BJ)": 86.6, "ωB97M-V in C-PCM": 62.1}, {"member": "HF₂⁻", "note": "Associative.", "ωB97M-V": 65.4, "PBE0-D3(BJ)": 62.3, "r²SCAN-D4": 58.2, "LC-ωPBE-D3(BJ)": 63.4, "ωB97M-V in C-PCM": 69.0}, {"member": "H₃PO₄", "note": "Associative. Its record lists a doubt.", "ωB97M-V": 69.5, "PBE0-D3(BJ)": 71.1, "r²SCAN-D4": 68.4, "LC-ωPBE-D3(BJ)": 70.7, "ωB97M-V in C-PCM": 76.2}]}, {"quantity": "the path's highest free energy above the separate reactants at 25 °C, in kJ/mol", "methods_and_checks": ["Each cluster is a free molecule, whose name gives the bond that breaks after a dash, or as atoms 1 and 2 of its SMILES, and one step's rate isn't a film's etch rate. The functionals' values are def2-TZVPD single points by PySCF 2.15.1, in SMD water unless another continuum is named, on B3LYP-D4's structures, which a learned potential proposed, and with B3LYP-D4's vibrations. Any CCSD(T) is Psi4 1.11's DLPNO, with MP2's correction to the basis limit and ωB97M-V's solvation. The separate reactants are the cluster alone, and the etchant with its waters, each at 1 mol/L but for water, which is pure. Every method's barrier is along the path whose top is the lowest found by ωB97M-V, though it may start from a minimum beside that path, and every method's highest free energy is on that same path, which needn't be the lowest by the other methods. These calculations missed their check against measurements. ωB97M-V's barriers are 13 kJ/mol (17%) off on average for molecules in water, and order 49 of 53 clearly different pairs rightly, but its differences are about as far off as the measured ones are large. Against films' etch rates it's 27 kJ/mol (30%) off for Si, Ge and their compounds, and 44 (54%) too low for metals' oxides. It orders only 24 of 35 clear pairs of films rightly, and wrongly makes nitride faster than silica in dilute HF, and Ge slower than Si in H₂O₂.", {"for": ["OH⁻", "H₃O⁺ (hydrolysis)"], "about": "Water's own path also runs in such a bath, so a barrier above water's doesn't mean that this etchant slows the step."}, {"for": ["H₃O⁺ (hydrolysis)"], "about": "H₃O⁺ has to stay beside the bond, and one of its own few waters attacks, so its barrier is probably higher than in a bath. "}], "members": [{"member": "water", "ωB97M-V": 103.7, "PBE0-D3(BJ)": 91.9, "r²SCAN-D4": 85.6, "LC-ωPBE-D3(BJ)": 101.8, "ωB97M-V in C-PCM": 105.0}, {"member": "OH⁻", "ωB97M-V": 50.6, "PBE0-D3(BJ)": 52.7, "r²SCAN-D4": 46.4, "LC-ωPBE-D3(BJ)": 60.1, "ωB97M-V in C-PCM": 42.2}, {"member": "H₃O⁺ (hydrolysis)", "PBE0-D3(BJ)": 81.3, "r²SCAN-D4": 78.3, "LC-ωPBE-D3(BJ)": 84.2, "ωB97M-V in C-PCM": 78.2}, {"member": "HF", "ωB97M-V": 62.3, "PBE0-D3(BJ)": 62.3, "r²SCAN-D4": 54.6, "LC-ωPBE-D3(BJ)": 65.2, "ωB97M-V in C-PCM": 68.0}, {"member": "F⁻", "ωB97M-V": 76.3, "PBE0-D3(BJ)": 72.5, "r²SCAN-D4": 66.1, "LC-ωPBE-D3(BJ)": 86.6, "ωB97M-V in C-PCM": 62.1}, {"member": "HF₂⁻", "ωB97M-V": 65.4, "PBE0-D3(BJ)": 62.3, "r²SCAN-D4": 58.2, "LC-ωPBE-D3(BJ)": 63.4, "ωB97M-V in C-PCM": 69.0}, {"member": "H₃PO₄", "ωB97M-V": 69.5, "PBE0-D3(BJ)": 71.1, "r²SCAN-D4": 68.4, "LC-ωPBE-D3(BJ)": 70.7, "ωB97M-V in C-PCM": 76.2}]}, {"quantity": "the free energy of the whole reaction with the neutral reagent, between separate molecules with no explicit water at 25 °C, in kJ/mol", "methods_and_checks": ["Each cluster is a free molecule, whose name gives the bond that breaks after a dash, or as atoms 1 and 2 of its SMILES, and one step's rate isn't a film's etch rate. The functionals' values are def2-TZVPD single points by PySCF 2.15.1, in SMD water unless another continuum is named, on B3LYP-D4's structures, which a learned potential proposed, and with B3LYP-D4's vibrations. Any CCSD(T) is Psi4 1.11's DLPNO, with MP2's correction to the basis limit and ωB97M-V's solvation. The separate reactants are the cluster alone, and the etchant with its waters, each at 1 mol/L but for water, which is pure.", "Against eight measured equilibria, ωB97M-V's net reactions are 28 kJ/mol (109%) too favourable for the four in which HF replaces a borate's OH, and 6 (47%) off on average for the rest.", {"for": ["HF"], "about": "Against the NBS tables (Wagman et al., J. Phys. Chem. Ref. Data 11, Suppl. 2, 1982), ωB97M-V in SMD hydrates a lone HF 14 kJ/mol (43%) too weakly, and a water 4 kJ/mol (16%) too strongly, which by itself makes the side with HF too high."}], "members": [{"member": "water", "ωB97M-V": 4.8, "PBE0-D3(BJ)": 5.0, "r²SCAN-D4": 4.0, "LC-ωPBE-D3(BJ)": 6.6, "CCSD(T)": 6.9, "ωB97M-V in C-PCM": 5.6}, {"member": "HF", "ωB97M-V": -34.7, "PBE0-D3(BJ)": -32.7, "r²SCAN-D4": -36.9, "LC-ωPBE-D3(BJ)": -32.0, "CCSD(T)": -32.4, "ωB97M-V in C-PCM": -31.3}, {"member": "H₃PO₄", "ωB97M-V": 5.0, "PBE0-D3(BJ)": 4.6, "r²SCAN-D4": 5.5, "LC-ωPBE-D3(BJ)": 4.6, "CCSD(T)": 5.8, "ωB97M-V in C-PCM": 3.8}], "agreement": {"margin": 4.0, "all methods": {"on_each_member's_sign": {"agree": 1, "disagree": 0, "too_close_to_tell": 2}, "on_each_pair's_order": {"agree": 2, "disagree": 0, "too_close_to_tell": 1}}, "PBE0-D3(BJ) against ωB97M-V": {"on_each_member's_sign": {"agree": 3, "disagree": 0}, "on_each_pair's_order": {"agree": 2, "disagree": 0, "too_close_to_tell": 1}, "mean_difference": 0.6, "mean_absolute_difference_as_percent_of_the_mean_size": 5.8, "mean_absolute_difference_in_changes_between_members_as_percent_of_their_mean_size": 6.0}, "r²SCAN-D4 against ωB97M-V": {"on_each_member's_sign": {"agree": 2, "disagree": 0, "too_close_to_tell": 1}, "on_each_pair's_order": {"agree": 2, "disagree": 0, "too_close_to_tell": 1}, "mean_difference": -0.833, "mean_absolute_difference_as_percent_of_the_mean_size": 7.9, "mean_absolute_difference_in_changes_between_members_as_percent_of_their_mean_size": 6.8}, "LC-ωPBE-D3(BJ) against ωB97M-V": {"on_each_member's_sign": {"agree": 3, "disagree": 0}, "on_each_pair's_order": {"agree": 2, "disagree": 0, "too_close_to_tell": 1}, "mean_difference": 1.37, "mean_absolute_difference_as_percent_of_the_mean_size": 11.0, "mean_absolute_difference_in_changes_between_members_as_percent_of_their_mean_size": 7.8}, "CCSD(T) against ωB97M-V": {"on_each_member's_sign": {"agree": 3, "disagree": 0}, "on_each_pair's_order": {"agree": 2, "disagree": 0, "too_close_to_tell": 1}, "mean_difference": 1.73, "mean_absolute_difference_as_percent_of_the_mean_size": 11.7, "mean_absolute_difference_in_changes_between_members_as_percent_of_their_mean_size": 3.8}, "ωB97M-V in C-PCM against ωB97M-V": {"on_each_member's_sign": {"agree": 2, "disagree": 0, "too_close_to_tell": 1}, "on_each_pair's_order": {"agree": 2, "disagree": 0, "too_close_to_tell": 1}, "mean_difference": 1.0, "mean_absolute_difference_as_percent_of_the_mean_size": 12.1, "mean_absolute_difference_in_changes_between_members_as_percent_of_their_mean_size": 11.6}}}]}